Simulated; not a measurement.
{"material": "amorphous SiO₂/largely crystalline HfO₂ with an oxide layer of Mg, at 10.9×10¹⁴ cations/cm²", "family": "thinner and thicker dipole layers between amorphous silica and largely crystalline hafnia", "design": {"dopant": "Mg", "codopant": null, "share": 50, "cations": 12}, "added_cations_1e14_per_cm2": {"Mg": 10.88}, "method": "Learned potentials made this structure. NEP89 quenched the two films, and PET-MAD relaxed them, and then, with every mass set to 25 u, melted the middle of the stack at 5000 K, held it at 3200 K for 4.5 ps, cooled it to 1400 K in 9 ps and then to 100 K, and relaxed it. r²SCAN at 500 eV (PAW, Γ point, dipole correction) then relaxed it for up to 12 steps, towards 0.12 eV/Å. Atoms tagged 0 stayed where the potentials put them, and those tagged 2 moved as one body. The undoped stacks' and crystalline oxides' values were calculated beforehand in the DFT code, with the same PAW files. A threshold shift is the vacuum step of a blank, which is the same stack with a layer of HfO₂, less this stack's. The blank's layer has as many cations as this one. What HSE06 adds to the blank is taken from a blank with eight. No cell was tested for whether bonds still join the silica to the hafnia.", "check_against_measurements": "At this dose the method failed its check. With La, Al and Y, mean shifts from the blank were 0.37 V off, where predicting no shift gives 0.29, though the three came out in the measured order. From the stack with no layer, which wasn't the check's zero, they were 0.20 V off. The measured values were interpolated or scaled from other doses, and the other elements and quantities are unchecked at this one. Measured with Mg alone, in other stacks: −0.2 V (Ritzenthaler et al., ICICDT 2015) and −0.5 V (Sato et al., VLSI Symposium 2008), both at unknown doses.", "limits": "There is no silicon channel, gate metal or fixed charge, and the layer was put at the interface by hand. The potentials have no explicit long-range electrostatics. PET-MAD's energies favour large dipoles more than r²SCAN's do, so it probably exaggerates differences between layers. The slab's free faces can set its gap. The melt's height is fixed by an assumed volume for each oxide, which the added thickness mostly repeats.", "note": "This is one small glass. Its step scatters from glass to glass by 0.6 to 1.2 V, depending on the layer, so only the mean of many is a prediction. A state's shares are as the DFT code divides it among the atoms, and another division would give other shares.", "zero_of_the_shifts": "The blank only adds HfO₂ to HfO₂, which should shift nothing, yet its vacuum step lies 0.41 ± 0.05 V from that of the stack with no layer, for an unknown cause. So the zero of these shifts is unsure by about that much, and those from the blank were mostly more negative than the measured ones.", "threshold_shift_of_all_cells_V": {"mean": -0.498, "standard_error": 0.091, "cells": 128, "mean_from_the_stack_with_no_layer": -0.088}, "r2SCAN": {"vacuum_step_hafnia_less_silica_eV": -1.826, "slab_gap_eV": 3.39, "highest_filled_state_shares": {"Si": 0.04, "O": 0.95, "Hf": 0.0, "Mg": 0.01}, "lowest_empty_state_shares": {"Si": 0.0, "O": 0.46, "Hf": 0.52, "Mg": 0.02}, "threshold_shift_V": 0.139, "largest_force_left_eV_per_angstrom": 0.069, "dopants": {"Mg": {"effective_coordination_number": 4.23, "oxygen_bond_angstrom": 2.022, "share_of_its_oxygens_on_Si": 0.58, "share_of_its_oxygens_on_Hf": 0.58}}, "Si_O_Si_bridges": 38, "oxygens_on_one_Si": 20, "O_O_bonds": 0}, "structure_from_the_learned_potentials": {"cell_angstrom": [10.5, 10.5, 29.0], "elements": "Si O Si O O O O O O Si O O O O Si Si O Si O Si O O O O Si O Si Si O O Si O O Si Si Si O O O Si O Si O O O Si Si Si Si O O O O O O O O O O O Si Si O O Si O O Si O O O O Hf O O O O O O O O O O O Hf Hf Hf O Hf O O O O O Hf Hf O O Hf O Hf O O O Hf O O O O Hf Hf O O Hf O O O O Hf Hf O O Hf Hf O O Hf O O Hf O O O Hf Hf O O O Hf O Hf O Hf O Mg O Mg O Mg O Mg O Mg Mg Mg Mg Mg O Mg O Mg O O O O O Mg O", "tags": "111010101100101011100001100001100000100110101101111001101110001000011100111121222112111212221112212122221211222122212111211211122111122112212222111111111111111111111111", "positions_angstrom": [[6.232, 8.956, 11.531], [10.343, 1.3, 10.49], [2.138, 8.882, 11.694], [9.895, 1.526, 6.321], [7.735, 5.261, 12.893], [2.95, 8.216, 5.598], [2.896, 9.403, 13.044], [3.954, 6.67, 9.023], [4.387, 5.853, 16.565], [9.904, 1.971, 11.951], [7.539, 0.433, 5.552], [5.524, 9.154, 5.524], [1.664, 7.256, 11.749], [8.316, 4.594, 7.964], [10.089, 6.286, 14.977], [4.426, 3.384, 8.846], [3.703, 1.636, 12.558], [7.281, 4.133, 9.169], [2.052, 2.425, 10.576], [0.412, 2.685, 6.864], [1.203, 8.597, 7.51], [1.874, 0.763, 8.488], [1.94, 2.366, 6.447], [7.712, 5.275, 10.282], [5.896, 6.108, 16.063], [10.326, 4.081, 6.299], [7.068, 9.426, 5.994], [8.041, 10.284, 8.593], [0.317, 2.795, 8.492], [5.608, 8.51, 10.084], [3.232, 2.9, 11.583], [9.375, 7.399, 7.544], [2.1, 6.208, 7.093], [9.219, 7.242, 5.926], [4.06, 9.236, 6.253], [2.875, 1.327, 7.298], [0.602, 1.993, 13.048], [3.12, 4.274, 8.518], [8.546, 5.795, 5.601], [8.617, 4.966, 11.582], [7.734, 8.539, 11.987], [1.636, 7.568, 6.32], [9.128, 7.427, 14.286], [5.764, 4.244, 8.493], [7.355, 2.799, 9.994], [5.167, 1.06, 13.026], [8.265, 1.59, 6.429], [4.214, 8.275, 9.309], [0.54, 6.733, 10.632], [4.434, 3.152, 10.486], [7.762, 10.25, 10.141], [0.289, 7.352, 5.394], [3.415, 0.221, 6.254], [9.923, 5.958, 11.434], [3.022, 8.903, 10.301], [9.588, 9.929, 8.258], [5.415, 8.084, 12.649], [5.764, 0.057, 11.826], [8.759, 0.936, 12.38], [7.849, 1.303, 8.008], [10.303, 8.498, 8.307], [2.657, 5.803, 8.567], [1.39, 5.882, 9.58], [7.112, 9.356, 7.626], [8.732, 4.411, 6.42], [4.313, 8.902, 7.804], [8.168, 8.371, 5.392], [1.047, 1.781, 9.51], [0.742, 9.679, 11.864], [10.412, 8.05, 9.88], [4.19, 2.051, 7.944], [7.878, 3.098, 5.928], [4.117, 9.932, 17.906], [4.206, 3.207, 19.806], [0.76, 5.731, 20.072], [9.525, 5.217, 18.049], [0.772, 4.211, 23.607], [2.274, 5.83, 17.868], [4.273, 4.211, 23.607], [0.772, 9.46, 23.607], [9.524, 1.802, 21.598], [4.328, 0.662, 19.821], [6.082, 3.623, 18.116], [7.773, 9.459, 23.606], [7.605, 9.93, 18.21], [4.148, 4.573, 18.177], [6.294, 7.056, 19.369], [4.274, 9.46, 23.607], [2.245, 7.009, 19.466], [6.024, 9.777, 21.787], [6.021, 1.804, 21.598], [9.524, 9.776, 21.786], [5.818, 8.844, 18.557], [3.191, 6.974, 14.35], [4.358, 8.516, 14.322], [2.522, 8.309, 23.178], [4.27, 7.02, 23.545], [8.174, 8.198, 19.042], [9.524, 3.06, 23.18], [0.691, 5.434, 14.103], [4.274, 5.645, 22.077], [7.775, 4.21, 23.608], [7.776, 7.018, 23.548], [4.274, 1.77, 23.554], [9.567, 6.66, 19.394], [2.523, 4.529, 21.789], [2.999, 8.753, 18.998], [7.996, 10.057, 16.246], [9.524, 4.524, 21.785], [6.024, 3.059, 23.181], [9.524, 8.309, 23.178], [7.675, 0.809, 19.814], [0.773, 7.018, 23.551], [4.275, 0.398, 22.082], [2.517, 7.055, 21.594], [4.387, 6.094, 19.676], [0.774, 1.769, 23.553], [2.469, 0.609, 17.89], [7.988, 4.29, 17.024], [9.65, 1.458, 16.206], [2.525, 1.807, 21.599], [5.913, 0.778, 17.646], [9.718, 1.735, 19.489], [2.523, 3.061, 23.182], [0.864, 0.582, 20.029], [6.06, 7.369, 15.071], [2.507, 2.012, 19.362], [6.024, 4.527, 21.789], [6.024, 7.053, 21.595], [5.824, 2.022, 19.406], [7.725, 5.81, 20.012], [0.425, 2.925, 16.022], [8.764, 2.616, 17.94], [7.774, 0.395, 22.08], [0.773, 5.646, 22.078], [7.965, 2.418, 15.496], [6.753, 6.21, 17.503], [7.773, 1.768, 23.549], [0.775, 0.397, 22.081], [0.707, 3.009, 19.27], [7.776, 5.644, 22.078], [9.526, 7.052, 21.596], [6.023, 8.31, 23.177], [2.524, 9.781, 21.79], [6.606, 0.917, 15.641], [6.494, 4.715, 15.497], [0.865, 4.21, 17.673], [9.762, 0.245, 18.023], [7.193, 1.42, 11.226], [9.1, 5.12, 15.554], [0.931, 3.521, 14.187], [2.778, 3.284, 17.727], [7.365, 7.176, 13.426], [2.302, 5.88, 13.088], [1.22, 0.176, 13.542], [9.248, 9.709, 11.405], [7.264, 3.682, 14.009], [0.516, 8.007, 18.945], [1.076, 9.808, 18.563], [6.25, 2.245, 13.086], [2.512, 6.984, 16.197], [5.158, 0.2, 14.424], [2.718, 4.076, 12.554], [9.326, 3.497, 11.85], [3.703, 8.869, 16.256], [0.078, 0.031, 15.13], [9.632, 8.879, 15.489], [0.452, 7.283, 15.982]]}, "structure_after_r2SCAN": {"cell_angstrom": [10.5, 10.5, 29.0], "elements": "Si O Si O O O O O O Si O O O O Si Si O Si O Si O O O O Si O Si Si O O Si O O Si Si Si O O O Si O Si O O O Si Si Si Si O O O O O O O O O O O Si Si O O Si O O Si O O O O Hf O O O O O O O O O O O Hf Hf Hf O Hf O O O O O Hf Hf O O Hf O Hf O O O Hf O O O O Hf Hf O O Hf O O O O Hf Hf O O Hf Hf O O Hf O O Hf O O O Hf Hf O O O Hf O Hf O Hf O Mg O Mg O Mg O Mg O Mg Mg Mg Mg Mg O Mg O Mg O O O O O Mg O", "tags": "111010101100101011100001100001100000100110101101111001101110001000011100111121222112111212221112212122221211222122212111211211122111122112212222111111111111111111111111", "positions_angstrom": [[6.352, 8.878, 11.443], [10.355, 1.226, 10.463], [2.22, 8.822, 11.657], [9.895, 1.526, 6.321], [7.782, 5.156, 12.838], [2.95, 8.216, 5.598], [3.006, 9.268, 13.014], [3.954, 6.67, 9.023], [4.554, 5.625, 16.417], [9.95, 1.911, 11.929], [7.539, 0.433, 5.552], [5.524, 9.154, 5.524], [1.708, 7.213, 11.699], [8.316, 4.594, 7.964], [10.212, 6.137, 14.865], [4.426, 3.384, 8.846], [3.724, 1.472, 12.502], [7.282, 4.133, 9.16], [2.049, 2.399, 10.57], [0.412, 2.685, 6.864], [1.203, 8.597, 7.51], [1.874, 0.763, 8.488], [1.94, 2.366, 6.447], [7.744, 5.27, 10.259], [6.06, 5.887, 15.92], [10.326, 4.081, 6.299], [7.068, 9.426, 5.994], [8.041, 10.284, 8.593], [0.317, 2.795, 8.492], [5.7, 8.438, 10.009], [3.266, 2.777, 11.568], [9.375, 7.399, 7.544], [2.1, 6.208, 7.093], [9.219, 7.242, 5.926], [4.06, 9.236, 6.253], [2.875, 1.327, 7.298], [0.664, 1.906, 12.998], [3.12, 4.274, 8.518], [8.546, 5.795, 5.601], [8.667, 4.902, 11.53], [7.858, 8.476, 11.908], [1.636, 7.568, 6.32], [9.277, 7.287, 14.158], [5.764, 4.244, 8.493], [7.358, 2.801, 9.996], [5.207, 0.914, 12.967], [8.265, 1.59, 6.429], [4.275, 8.254, 9.287], [0.548, 6.718, 10.612], [4.446, 3.102, 10.48], [7.774, 10.228, 10.14], [0.289, 7.352, 5.394], [3.415, 0.221, 6.254], [9.958, 5.914, 11.415], [3.108, 8.888, 10.284], [9.588, 9.929, 8.258], [5.558, 7.967, 12.552], [5.807, -0.05, 11.756], [8.79, 0.898, 12.365], [7.849, 1.303, 8.008], [10.303, 8.498, 8.307], [2.657, 5.803, 8.567], [1.379, 5.858, 9.559], [7.112, 9.356, 7.626], [8.732, 4.411, 6.42], [4.313, 8.902, 7.804], [8.168, 8.371, 5.392], [1.043, 1.764, 9.496], [0.854, 9.657, 11.82], [10.422, 8.045, 9.88], [4.19, 2.051, 7.944], [7.878, 3.098, 5.928], [4.34, 9.686, 17.772], [4.422, 2.942, 19.637], [0.976, 5.474, 19.898], [9.731, 4.973, 17.887], [0.996, 3.941, 23.431], [2.465, 5.585, 17.708], [4.498, 3.941, 23.431], [0.997, 9.19, 23.431], [9.749, 1.532, 21.422], [4.551, 0.402, 19.665], [6.297, 3.375, 17.968], [7.997, 9.189, 23.43], [7.818, 9.683, 18.025], [4.367, 4.32, 18.012], [6.518, 6.815, 19.208], [4.499, 9.189, 23.431], [2.467, 6.759, 19.302], [6.248, 9.507, 21.611], [6.246, 1.534, 21.422], [9.749, 9.506, 21.61], [6.044, 8.603, 18.401], [3.348, 6.787, 14.212], [4.492, 8.331, 14.219], [2.747, 8.039, 23.002], [4.494, 6.749, 23.369], [8.393, 7.947, 18.846], [9.748, 2.79, 23.004], [0.824, 5.307, 13.998], [4.498, 5.374, 21.901], [8.0, 3.94, 23.432], [8.0, 6.748, 23.372], [4.499, 1.5, 23.378], [9.792, 6.417, 19.218], [2.747, 4.259, 21.613], [3.222, 8.508, 18.855], [8.18, 9.862, 16.068], [9.749, 4.254, 21.609], [6.248, 2.789, 23.004], [9.749, 8.039, 23.002], [7.899, 0.533, 19.65], [0.998, 6.748, 23.375], [4.499, 0.127, 21.906], [2.742, 6.785, 21.417], [4.605, 5.825, 19.514], [0.999, 1.499, 23.377], [2.704, 0.373, 17.719], [8.173, 4.065, 16.874], [9.846, 1.297, 16.048], [2.75, 1.537, 21.423], [6.124, 0.543, 17.492], [9.938, 1.463, 19.316], [2.748, 2.791, 23.006], [1.083, 0.308, 19.849], [6.21, 7.172, 14.959], [2.719, 1.761, 19.191], [6.249, 4.257, 21.613], [6.249, 6.782, 21.419], [6.045, 1.764, 19.242], [7.95, 5.563, 19.843], [0.618, 2.768, 15.891], [8.964, 2.377, 17.793], [7.999, 0.124, 21.904], [0.997, 5.376, 21.901], [8.15, 2.243, 15.345], [6.927, 5.972, 17.357], [7.998, 1.498, 23.373], [0.999, 0.127, 21.904], [0.914, 2.743, 19.11], [8.0, 5.374, 21.902], [9.751, 6.782, 21.419], [6.248, 8.04, 23.001], [2.749, 9.511, 21.614], [6.784, 0.732, 15.496], [6.633, 4.479, 15.381], [1.074, 3.989, 17.547], [9.985, 0.009, 17.827], [7.214, 1.385, 11.197], [9.216, 4.971, 15.413], [1.18, 3.416, 14.081], [2.98, 3.048, 17.579], [7.494, 7.077, 13.323], [2.388, 5.771, 12.956], [1.423, 0.136, 13.466], [9.342, 9.688, 11.353], [7.383, 3.514, 13.876], [0.749, 7.768, 18.806], [1.3, 9.557, 18.358], [6.266, 2.122, 13.018], [2.659, 6.756, 16.056], [5.252, 0.043, 14.351], [2.783, 3.91, 12.606], [9.4, 3.442, 11.787], [3.875, 8.62, 16.154], [0.292, -0.135, 15.018], [9.828, 8.725, 15.345], [0.585, 7.118, 15.881]]}, "run_times": ["melt and quench of 2 cells with the learned potential PET-MAD, 64 runs (168 atoms): 2,048 to 5,435 s each on 4 vCPUs (AMD EPYC, Intel Xeon).", "r²SCAN relaxation, 128 runs (168 atoms): 111 to 1,016 s each on 16 vCPUs (AMD EPYC, Intel Xeon).", "HSE06 single point, 4 runs (168 atoms): 385 to 671 s each on 16 vCPUs (AMD EPYC, Intel Xeon)."]}